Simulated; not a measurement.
{"formula": "NiGa2O4", "space_group": "Imma", "property": "effective masses", "method": {"name": "r²SCAN+U without spin–orbit coupling or phonons, as the bare bands' conductivity masses, averaged over each edge's carriers at 300 K", "program": "The DFT code and BoltzTraP2 26.3.1", "known_error": "We have no test on magnets, whose masses depend strongly on the functional and the U."}, "notes": ["A carrier's mass is the harmonic mean over directions.", "The distance to the next band is the least at one k-point, among the states within 0.1 eV of the edge.", "The moments are held in their order, which a real crystal may have lost at 300 K. Another order, even of nearly the same energy, can halve or double a heavy mass.", "Values are capped at 50 mₑ. A heavier mass is only rough, and the interpolation's noise can make it far too light.", "These masses can depend strongly on the U, and with the same U two codes differed by a quarter in one of our tests. Real carriers in such a crystal may hop as small polarons, which are left out.", "The remaining notes are on the crystal's structure and ground state.", "In our tests on oxides of divalent Mn or Ni, the gap in r²SCAN with a U was mostly too narrow, by up to 1.8 eV.", "r²SCAN+U can choose the wrong magnetic order, or give one to a crystal that really has none."], "caution": "The crystal's structure or ground state is in some doubt; see the notes after the results.", "values": {"electron_mass_mₑ": 0.29, "electron_masses_by_direction_mₑ": {"along a": 0.27, "along c": 0.28, "along b": 0.31}, "electron_density_of_states_mass_mₑ": 0.28, "effective_density_of_conduction_states_at_300_K_per_cm3": 3.7e+18, "distance_to_the_next_conduction_band_of_its_spin_eV": 1.76, "hole_mass_mₑ": 2.2, "hole_masses_by_direction_mₑ": {"along a": 0.83, "along b": 7.6, "along c": "over 50"}, "hole_density_of_states_mass_mₑ": 5.1, "effective_density_of_valence_states_at_300_K_per_cm3": 2.8e+20, "distance_to_the_next_valence_band_of_its_spin_eV": 0.22}, "structure": {"cell": {"a": 5.79, "b": 5.909, "c": 8.256}, "sites": [["Ni", "4c", 0.25, 0.25, 0.25], ["Ga", "4a", 0, 0, 0], ["Ga", "4e", 0, 0.25, 0.6328], ["O", "8h", 0, 0.0066, 0.237], ["O", "8i", 0.2351, 0.25, 0.0005]], "relaxed_in": "r²SCAN+U (U = 2.4 eV on Ni)", "starting_structure": "a calculated one from the Materials Project"}, "ground_state": {"method": "r²SCAN+U", "program": "dft", "energy_above_hull_meV_per_atom": 6, "magnetic_order": "antiferromagnetic"}, "notes_on_the_results": {"notes": ["Holes: 0.83 mₑ along a, 7.57 along b and 920 along c, with a harmonic mean of 2.25. Their density-of-states mass, with all bands and valleys, is 5.05 mₑ. At the edge's own wavevector, the next band of its spin lies 0.29 eV lower. Among the states within 0.1 eV of the edge, that vertical distance falls to about 0.22 eV.", "The magnetic cell is twice as large as the crystal's primitive cell. That folds the bands, so the next band can be the same one, brought from another wavevector.", "The remaining notes are on the crystal's structure and ground state.", "The crystal lies 6 meV per atom above another structure of this formula, one from OQMD in space group P4_122."]}, "run_times": {"this_property": ["r²SCAN+U single point with band energies, 7 runs (28 atoms, 150 k-points, spin-polarised): from 56 s (bands at 45 k-points) to 11 min (bands at 320 k-points) on 16 vCPUs, summing to 24 min.", "BoltzTraP2, band interpolation and Boltzmann transport (28 atoms, 6 bands, 466 irreducible k-points): 25 s on 4 vCPUs (AMD EPYC).", "Together these used 6.5 vCPU-hours."]}}